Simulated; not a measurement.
{"formula": "K2SrCaF6", "space_group": "P2_1/c", "property": "relaxed structure and formation energy", "method": {"name": "r²SCAN", "program": "dft", "known_error": "On oxides and halides in our tests, it missed measured formation enthalpies by 0.07 eV per atom and volumes by 1% on average. Its competing phases and elements may have used any of our builds. Put on one zero, their energies agreed within 0.13 meV per atom in nine of ten, but about one magnetic run in fifty ended in another state."}, "notes": ["A learned potential took the relaxation's first steps, and DFT finished it. No distortion of lower symmetry was looked for, except any that an order of spins or orbitals brings, so the crystal may be unstable against one.", "The hull is built from a list of measured and predicted phases of these elements, in the same method. Most of those were relaxed by a learned potential and then loosely by DFT, which in a few left the potential's cell as it was.", "A label such as F1 counts that element's sites, in the structure's order.", "The formation energy is relative to bcc K, fcc Sr (ferromagnetic in r²SCAN, unlike the real metal; the moments lower that metal by about 8 meV per Sr atom), fcc Ca and F₂ molecules.", "Our list of phases has no other structure of this formula, so none was compared.", "The gap of a halide in r²SCAN is typically 25 to 35% too narrow, by our tests."], "structure": {"cell": {"a": 6.228, "b": 6.412, "c": 10.812, "beta": 124.92}, "sites": [["K", "4e", 0.2662, 0.0507, 0.7499], ["Sr", "2a", 0, 0, 0], ["Ca", "2d", 0.5, 0, 0.5], ["F", "4e", 0.1547, 0.0434, 0.259], ["F", "4e", 0.2673, 0.6987, 0.0546], ["F", "4e", 0.3629, 0.2144, 0.058]], "relaxed_in": "r²SCAN", "before_relaxation": {"source": "a calculated one from the Alexandria database", "space_group": "P2_1/c", "cell": {"a": 6.314, "b": 6.491, "c": 10.983, "beta": 124.95}, "sites": [["K", "4e", 0.2635, 0.0472, 0.7492], ["Sr", "2a", 0, 0, 0], ["Ca", "2d", 0.5, 0, 0.5], ["F", "4e", 0.1575, 0.0419, 0.2585], ["F", "4e", 0.2642, 0.6987, 0.052], ["F", "4e", 0.3606, 0.2145, 0.0561]]}}, "values": {"formation_energy_eV_per_atom": -3.682, "energy_above_hull_meV_per_atom": 35, "cohesive_energy_eV_per_atom": 4.77, "band_gap_eV": 7.38, "gap_is_direct": false, "least_direct_gap_eV": 7.4, "density_g_per_cm3": 3.0, "volume_Å3_per_atom": 17.7, "magnetic_order": "none", "dimensions_of_bonding": 3, "is_polar": false, "nearest_neighbours_Å": {"Ca–F": 2.25, "Sr–F": 2.39, "K–F": 2.64}, "neighbours": {"K": "8 F at 2.64 to 3.20 Å [1 more F at 3.71 Å]", "Sr": "6 F (2 at 2.39 and 4 at 2.40 Å) [SrF₆ octahedron, angles 87 to 93°]", "Ca": "6 F (4 at 2.25 and 2 at 2.26 Å) [CaF₆ octahedron]", "F1": "1 Ca at 2.25 Å, 1 Sr at 2.40 Å and 2 K at 2.64 and 2.71 Å", "F2": "1 Ca at 2.25 Å, 1 Sr at 2.39 Å and 3 K (1 at 2.65, 1 at 2.91 and 1 at 3.20 Å)", "F3": "1 Ca at 2.26 Å, 1 Sr at 2.40 Å and 3 K (1 at 2.65, 1 at 2.89 and 1 at 3.20 Å)"}, "shortest_distances_of_other_pairs_Å": {"K–Sr": 3.64, "K–Ca": 3.64}, "lowest_mixture_of_other_formulas": [{"formula": "KF", "space_group": "Fm-3m", "share_of_atoms": 0.4, "formation_energy_eV_per_atom": -2.929, "structure_is_from": "the Materials Project"}, {"formula": "CaF2", "space_group": "Fm-3m", "share_of_atoms": 0.3, "formation_energy_eV_per_atom": -4.245, "structure_is_from": "the Materials Project"}, {"formula": "SrF2", "space_group": "Fm-3m", "share_of_atoms": 0.3, "formation_energy_eV_per_atom": -4.24, "structure_is_from": "the Materials Project"}], "energy_above_that_mixture_meV_per_atom": 35}, "notes_on_the_results": {"notes": ["Through its 6 F, Sr shares corners with 6 Ca. Through its 6 F, Ca shares corners with 6 Sr. That count leaves out K.", "No moments survive from a start with parallel spins.", "The band gap is indirect, from the zone-boundary point k = (0, 0.5, 0.5) to Γ. The least direct gap lies at Γ. Here k is in the reciprocal axes of the conventional cell."]}, "run_times": {"relaxation_and_ground_state": ["The learned potential PET-MAD, first guess at the structure, which DFT may not use (20 atoms): 11 s on 4 vCPUs (AMD EPYC).", "r²SCAN single point (20 atoms, 36 k-points, spin-polarised): 43 s on 4 vCPUs (Intel Xeon).", "r²SCAN single point (20 atoms, 120 k-points): 11 s on 16 vCPUs (Intel Xeon).", "r²SCAN relaxation (20 atoms, 36 k-points, 4 steps): 10 s on 16 vCPUs (Intel Xeon).", "r²SCAN single point with band energies, 2 runs (20 atoms, 36 k-points): 6 s (bands at 40 k-points) and 13 s (bands at 85 k-points) on 16 vCPUs.", "Together these used 14 vCPU-minutes."]}}